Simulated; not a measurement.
{"formula": "TaPd3", "space_group": "I4/mmm", "property": "plasma frequency and Fermi velocity", "method": {"name": "r²SCAN", "program": "The DFT code and BoltzTraP2 26.3.1", "known_error": "In our tests on 28 metals, its plasma frequencies missed the measured ones by 13% in the median and were mostly too high, most of all in the magnets Fe and FeSn, at 1.7 and 2.6 times the measured."}, "notes": ["BoltzTraP2 interpolated the bands from 301 irreducible k-points. The sums over the Fermi surface are at 300 K, without spin–orbit coupling. The plasma frequency is Drude's, unscreened. All electrons are taken to have one mean free path λ, which isn't calculated. Correlations that make electrons heavier are left out."], "structure": {"cell": {"a": 3.894, "c": 8.007}, "sites": [["Ta", "2a", 0, 0, 0], ["Pd", "2b", 0, 0, 0.5], ["Pd", "4d", 0, 0.5, 0.25]], "relaxed_in": "r²SCAN", "starting_structure": "a measured one from the Crystallography Open Database"}, "values": {"plasma_frequency_eV": 4.53, "rms_fermi_velocity_1e5_m_per_s": 5.98, "resistivity_times_mean_free_path_1e-16_ohm_m2": 15.0, "lowest_plasma_frequency_eV": 4.02, "highest_plasma_frequency_eV": 4.77, "resistivity_times_mean_free_path_along_best_axis_1e-16_ohm_m2": 13.9, "resistivity_times_mean_free_path_along_worst_axis_1e-16_ohm_m2": 17.8}, "ground_state": {"method": "r²SCAN", "program": "dft", "energy_above_hull_meV_per_atom": 0, "magnetic_order": "none"}, "notes_on_the_results": {"notes": ["The plasma frequency is 4.77 eV in the ab plane and 4.02 along c, with a root mean square of 4.53.", "The resistivity times λ is 13.9 × 10⁻¹⁶ Ω m² in the ab plane and 17.8 along c, with a harmonic mean of 15.0."]}, "run_times": {"this_property": ["r²SCAN single point with band energies, 3 runs (4 atoms, 800 k-points): from 16 s (bands at 320 k-points) to 23 s (bands at 301 k-points) on 4 vCPUs (Intel Xeon), summing to 56 s.", "BoltzTraP2, band interpolation and Boltzmann transport, 2 runs (4 atoms, 3 bands): 11 s (114 irreducible k-points) and 12 s (301 irreducible k-points) on 4 vCPUs (AMD EPYC).", "Together these used 5.3 vCPU-minutes."]}}